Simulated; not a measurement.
{"formula": "K2CrH5", "space_group": "P4/mmm", "property": "effective masses", "method": {"name": "r²SCAN without spin–orbit coupling or phonons, as the bare bands' conductivity masses, averaged over each edge's carriers at 300 K", "program": "The DFT code and BoltzTraP2 26.3.1", "known_error": "We have no test on magnets or on bands as narrow as its holes', whose masses depend strongly on the functional, and whose real carriers often hop as small polarons."}, "notes": ["A carrier's mass is the harmonic mean over directions.", "The distance to the next band is the least at one k-point, among the states within 0.1 eV of the edge.", "The moments are held in their order, which a real crystal may have lost at 300 K. Another order, even of nearly the same energy, can halve or double a heavy mass.", "The remaining notes are on the crystal's structure and ground state.", "r²SCAN can choose the wrong magnetic order, or give one to a crystal that really has none."], "caution": "Some of these results are doubtful; see the notes after them.", "values": {"electron_mass_mₑ": 0.96, "electron_masses_by_direction_mₑ": {"in the ab plane": 13, "along c": 0.33}, "electron_density_of_states_mass_mₑ": 2.5, "effective_density_of_conduction_states_at_300_K_per_cm3": 1e+20, "distance_to_the_next_conduction_band_of_its_spin_eV": 0.88, "hole_mass_mₑ": 39, "hole_masses_by_direction_mₑ": {"in the ab plane": 37, "along c": 44}, "hole_density_of_states_mass_mₑ": 17, "effective_density_of_valence_states_at_300_K_per_cm3": 1.7e+21, "distance_to_the_next_valence_band_of_its_spin_eV": 0.07}, "structure": {"cell": {"a": 5.992, "c": 3.56}, "sites": [["K", "2e", 0, 0.5, 0.5], ["Cr", "1a", 0, 0, 0], ["H", "1b", 0, 0, 0.5], ["H", "4j", 0.2044, 0.2044, 0]], "relaxed_in": "r²SCAN", "starting_structure": "a calculated one, made by putting other elements into a structure from the Materials Project or the Crystallography Open Database and relaxing it with the learned potential PET-OMat"}, "ground_state": {"method": "r²SCAN", "program": "dft", "energy_above_hull_meV_per_atom": 0, "magnetic_order": "antiferromagnetic"}, "notes_on_the_results": {"notes": ["HSE06 puts a band edge in another valley, so the masses may differ from these.", "The magnetic cell is twice as large as the crystal's primitive cell. That folds the bands, so the next band can be the same one, brought from another wavevector.", "The remaining notes are on the crystal's structure and ground state.", "Without a U, the gap in r²SCAN of a compound with moments on an open d shell can be several times too narrow."]}, "run_times": {"this_property": ["r²SCAN single point with band energies, 5 runs (16 atoms, 192 k-points, spin-polarised): from 8 s (bands at 27 k-points) to 12 s (bands at 320 k-points) on 16 vCPUs, summing to 50 s.", "BoltzTraP2, band interpolation and Boltzmann transport (16 atoms, 12 bands, 346 irreducible k-points): 12 s on 4 vCPUs (Intel Xeon).", "Together these used 14 vCPU-minutes."]}}